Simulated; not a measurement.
{"property": "how strain changes a hop's barrier", "host": "β-Ga2O3", "formula": "Ga2O3", "defect": "an interstitial Br", "symbol": "Br_i", "method": "Plane-wave PAW DFT in our DFT code, in a supercell of 170 sites with one k-point away from Γ, Gaussian smearing of 0.01 eV and no symmetry, at 0 K and without vibrations, dispersion or spin–orbit coupling. The starts are the lowest form and the highest saddle of the lowest path for long-range travel that a search with elastic bands had found in r²SCAN, without strain and with an older build. r²SCAN relaxed the atoms to 0.005 eV/Å without strain, and to 0.01 at each strain of the series. The saddle, to twice those forces, came from a minimum-mode search that tested its curvature and order once but not its ends, and was mostly followed by relaxations across that mode and our own Newton steps along it. HSE06 and PBEsol each moved the atoms again, without strain. Each method has its own lattice and elastic constants, and its cutoff's middle is 570 eV in r²SCAN, 510 eV in HSE06 and 510 eV in PBEsol. Each relaxed cell was searched for lower electronic states. A strained one starts from the unstrained structure and magnetic order, so another form may come lower under strain. Dipoles come from the stress less the perfect supercell's, averaged over the defect's own symmetry. Charged formation energies have Kumagai and Oba's correction, with r²SCAN's static permittivity and its slope in the strain. Their dipoles take the band edge's own slope, in place of the program's estimated offset. A barrier is a plain difference of energies.", "known_error": "This kind missed its check against measurements. The main methods missed five measured migration volumes, all small, by 93% of their mean size on average. Only one was in a host with a gap, germanium, where r²SCAN has the right sign but over twice the size. No saddle's anisotropy was checked. A migration volume can depend on the supercell's size, mostly in oxides and Ge. In r²SCAN a larger supercell changed 13 of 77 migration volumes by over 10% and 0.5 Å³, with a median of 19% among those. Ten of them were among the 32 in oxides, and two among the five in Ge.", "definitions": "Strain and stress are positive in tension. The conventional cell's a lies along x and its b in the plane of x and y, and tensors are listed as xx, yy, zz, yz, xz and xy. The elastic dipole is minus the formation energy's slope in the strain, with the atoms' chemical potentials fixed. The relaxation volume is that energy's slope in the pressure, where 1 Å³ is 6.24 meV/GPa. It's the crystal's change of volume at a fixed number of sites. An atom's listed neighbours are only its nearest, and may leave out bonds that are over about a tenth longer. A charged defect's values depend on where its electrons go, and have the Fermi level tied to the valence band's top unless they name the conduction band. Where a strain splits either edge, dipoles and slopes take its mean. The barrier is the saddle's energy over the lowest form's, which needn't lie beside it, and leaves out the defect's formation. The migration dipole is the saddle's less the mean over the lowest form's orientations, and a positive migration volume means that pressure raises the barrier. Under biaxial strain the crystal is a film on the named plane with a free face, and under uniaxial stress a bar along the named direction with free sides, both by linear elasticity.", "notes": ["In its lowest form the added Br has taken a site of O, and the lattice nearby has made room for the O that it ousted.", "This charge needn't be the stable one at a given Fermi level.", "In PBEsol the saddle's structure lies level with the lowest form or below it, so there the hop's values are only differences between these two structures.", "Without strain, one such path runs only along one line, or any equivalent one, and the search found none as low that spreads further."], "host_crystal": {"space_group": "C2/m", "a_b_c_Å": {"r²SCAN": [12.256, 3.04, 5.809], "HSE06": [12.279, 3.042, 5.808], "PBEsol": [12.279, 3.047, 5.81]}, "β_in_r²SCAN_degrees": 103.8, "volume_per_atom_Å3": {"r²SCAN": 10.51, "HSE06": 10.53, "PBEsol": 10.56}, "bulk_modulus_GPa": {"r²SCAN": 181, "HSE06": 181, "PBEsol": 168}, "elastic_constants_in_r²SCAN_GPa": {"C11": 243, "C12": 126, "C13": 138, "C15": -20, "C22": 355, "C23": 84, "C25": 13, "C33": 355, "C35": 9, "C44": 55, "C46": 19, "C55": 74, "C66": 99}, "band_gap_eV": {"r²SCAN": 3.02, "HSE06": 4.19, "PBEsol": 2.23}, "gap_under_pressure_meV_per_GPa": {"r²SCAN": 45.0, "HSE06": 46.3, "PBEsol": 45.6}}, "lowest_form": {"charge": 1, "net_spin_μB": 0, "structure_in_r²SCAN": {"point_group_within_0.1_Å": "1", "in_words": "One Br has 3 Ga at 2.39 to 2.51 Å and 1 O at 2.85 Å, and lies 0.39 Å from a site of O, which in the perfect crystal has 3 neighbours at a mean 1.91 Å. One O has 1 O at 1.45 Å and 2 Ga at 1.91 to 1.93 Å, and lies 0.53 Å from a site of O, which in the perfect crystal has 3 neighbours at a mean 1.91 Å. One O lies between the sites, with 1 O at 1.45 Å and 1 Ga at 1.86 Å. The host's other largest moves are Ga by 0.66 Å and Ga by 0.45 Å.", "nearest_atoms_Å": ["Br 0.11 -1.99 -0.07", "O -0.64 1.01 0.46", "O 0.53 0.97 -0.39", "Ga -0.62 1.00 -1.85", "Ga -0.65 2.65 1.44", "Ga -0.76 -0.45 1.71", "Ga -0.90 -2.06 -2.24", "Ga -0.63 -3.75 1.49", "O 1.27 -0.49 2.06"]}, "Bader_charges_and_volumes_in_r²SCAN": "Br -0.54 e and 21.8 Å³; O -0.77 e and 9.4 Å³; O -0.66 e and 10.6 Å³; the perfect host's Ga +1.99 e and 7.7 Å³; the perfect host's O -1.33 e and 12.4 Å³", "elastic_dipole_eV": {"r²SCAN": [21.5, 21.4, 39.4, 0.0, -6.5, 0.4], "HSE06": [21.6, 21.5, 39.9, 0.0, -5.9, 0.4], "PBEsol": [19.8, 19.5, 36.7, 0.1, -6.0, 0.4]}, "relaxation_volume_Å3": {"r²SCAN": 23.1, "HSE06": 23.4, "PBEsol": 22.8}, "relaxation_volume_with_the_Fermi_level_at_the_conduction_band_Å3": {"r²SCAN": 30.3, "HSE06": 30.8, "PBEsol": 30.1}}, "saddle": {"charge": 1, "net_spin_μB": 0, "structure_in_r²SCAN": {"point_group_within_0.1_Å": "m", "in_words": "One Br lies between the sites, with 1 O at 1.76 Å. One Ga lies between the sites, with 3 O at 1.82 to 1.84 Å and 1 Br at 2.60 Å. One O has 1 Br at 1.76 Å and 2 Ga at 1.93 to 1.94 Å, and lies 0.76 Å from a site of O, which in the perfect crystal has 3 neighbours at a mean 1.91 Å. A site of Ga, which in the perfect crystal has 4 neighbours at a mean 1.84 Å, is empty, with 2 O at 1.87 to 1.88 Å and 2 O at 2.10 to 2.12 Å from its middle. The host's other largest moves are Ga by 0.30 Å and O by 0.30 Å.", "nearest_atoms_Å": ["O -0.37 -0.01 1.57", "Br 1.04 0.00 0.53", "Ga -0.51 0.00 -1.56", "O -1.22 1.52 -0.84", "O -1.21 -1.51 -0.83", "O 1.25 0.01 -2.10", "Ga -0.23 1.62 2.60", "Ga -0.21 -1.63 2.62", "O 3.01 -1.51 -0.07"]}, "Bader_charges_and_volumes_in_r²SCAN": "Br +0.32 e and 18.2 Å³; Ga +1.93 e and 7.6 Å³; O -1.05 e and 9.8 Å³", "elastic_dipole_eV": {"r²SCAN": [24.7, 11.6, 34.5, 0.0, -8.1, 0.0], "HSE06": [24.6, 11.2, 34.4, 0.0, -7.8, 0.0], "PBEsol": [22.2, 9.9, 31.9, 0.0, -7.5, 0.0]}, "relaxation_volume_Å3": {"r²SCAN": 20.7, "HSE06": 20.6, "PBEsol": 20.0}, "relaxation_volume_with_the_Fermi_level_at_the_conduction_band_Å3": {"r²SCAN": 27.9, "HSE06": 28.0, "PBEsol": 27.3}}, "hop": {"largest_moves_between_its_ends": "Br by (0.3, 1.8, 0.0) Å and Ga by (0.3, 0.0, 0.8) Å", "barrier_eV": {"r²SCAN": 0.12, "HSE06": 0.2, "PBEsol": -0.04}, "migration_dipole_eV": {"r²SCAN": [3.3, -9.8, -4.9, 0.0, -1.5, 0.0], "HSE06": [3.0, -10.3, -5.5, 0.0, -1.9, 0.0], "PBEsol": [2.4, -9.6, -4.8, 0.0, -1.5, 0.0]}, "migration_volume_Å3": {"r²SCAN": -2.4, "HSE06": -2.8, "PBEsol": -2.8}, "slopes_of_the_barrier": {"meV_per_%_of_biaxial_strain": {"(0 0 1)": {"r²SCAN": 36, "HSE06": 41, "PBEsol": 43}}, "meV_per_%_of_strain_under_uniaxial_stress": {"[1 0 0]": {"r²SCAN": -72, "HSE06": -72, "PBEsol": -62}}}, "classical_rates_with_an_assumed_prefactor_of_1e13_per_s": {"at_400_°C": "A method's barrier is under 3 kT, so such a rate doesn't apply.", "at_1000_°C": "A method's barrier is under 3 kT, so such a rate doesn't apply."}}, "agreement_of_the_methods": "Each of the defect's volumes and slopes has 3 methods. Of the 7 that aren't close to zero, they agree on every sign, and their range is a median 3% of the largest size. With r²SCAN in VASP at 600 eV, on the same lattice, elastic constants and k-points, the migration volume is -2.4 Å³ against -2.4, which differs by 0% of the host's volume per atom. Its dipole's components change by up to 0.3 eV and its principal values by 0.3, of at most 9.8.", "series_in_r²SCAN": {"hydrostatic_pressure": {"volume_change_%": [-1.5, 0.0, 1.5], "pressure_GPa": [2.8, 0.0, -2.63], "lowest_form": {"mean_distance_from_Br_to_its_3_nearest_Ga_Å": [2.449, 2.456, 2.465]}, "saddle": {"mean_distance_from_Br_to_its_1_nearest_O_Å": [1.753, 1.756, 1.759]}, "barrier_eV": [0.076, 0.118, 0.158]}, "biaxial_strain_on_(0 0 1)": {"strain_%": [-2.0, -1.0, 0.0, 1.0, 2.0], "stress_GPa": [-6.97, -3.54, 0.0, 3.55, 7.05], "volume_change_per_unit_strain": 1.37, "lowest_form": {"mean_distance_from_Br_to_its_3_nearest_Ga_Å": [2.468, 2.459, 2.456, 2.455, 2.456]}, "saddle": {"mean_distance_from_Br_to_its_1_nearest_O_Å": [1.75, 1.753, 1.756, 1.759, 1.764]}, "barrier_eV": [null, 0.07, 0.118, 0.146, 0.162], "notes": ["Where the barrier is null for no other reason, the saddle's structure has come level with the lowest form or below it, so the hop has changed."]}, "uniaxial_stress_along_[1 0 0]": {"strain_%": [-1.0, 0.0, 1.0], "stress_GPa": [-1.54, 0.0, 1.56], "volume_change_per_unit_strain": 0.38, "lowest_form": {"mean_distance_from_Br_to_its_3_nearest_Ga_Å": [2.46, 2.456, 2.453]}, "saddle": {"mean_distance_from_Br_to_its_1_nearest_O_Å": [1.755, 1.756, 1.757]}, "barrier_eV": [0.188, 0.118, 0.046]}}, "run_times": ["r²SCAN relaxation and search for lower states of the perfect supercell, in our DFT code (170 atoms): 139 s on 8 vCPUs (AMD EPYC).", "r²SCAN relaxation and search for lower states, in our DFT code (171 atoms): 498 s on 8 vCPUs (Intel Xeon).", "r²SCAN relaxations and searches for lower states under strain of the perfect supercell, in our DFT code, 3 runs (170 atoms): 254 to 506 s each on 8 vCPUs (AMD EPYC).", "r²SCAN relaxations and searches for lower states under strain, in our DFT code (171 atoms): 1,210 s on 8 vCPUs (AMD EPYC).", "r²SCAN saddle search and search for lower states, in our DFT code (171 atoms): 767 s on 8 vCPUs (AMD EPYC).", "r²SCAN saddle searches and searches for lower states under strain, in our DFT code (171 atoms): 3,672 s on 8 vCPUs (Intel Xeon).", "HSE06 relaxation and search for lower states of the perfect supercell, in our DFT code (170 atoms): 29 s on one H200.", "HSE06 relaxation and search for lower states, in our DFT code (171 atoms): 1,754 s on 16 vCPUs (AMD EPYC 9755).", "HSE06 saddle search and search for lower states, in our DFT code (171 atoms): 1,813 s on 16 vCPUs (AMD EPYC 9755).", "PBEsol relaxation and search for lower states of the perfect supercell, in our DFT code (170 atoms): 99 s on 8 vCPUs (AMD EPYC).", "PBEsol relaxation and search for lower states, in our DFT code (171 atoms): 198 s on 8 vCPUs (Intel Xeon).", "PBEsol saddle search and search for lower states, in our DFT code (171 atoms): 256 s on 8 vCPUs (Intel Xeon)."]}